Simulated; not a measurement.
{"formula": "AgTa2F12", "space_group": "P-1", "property": "vacancy", "of": {"defect": "Ag vacancy", "charge": 0}, "method": {"name": "r²SCAN+rVV10 supercell, relaxed in a fixed cell", "program": "dft", "known_error": "In 25 pure metals the vacancy's energy was 0.3 eV from the measured one on average and up to 1.1 eV off, and five vacancies other than O's in compounds with a gap were 0.2 to 1.1 eV too low; no alloy or metallic compound was checked, and of magnetic compounds only two oxides, whose O vacancies were 0.3 and 0.9 eV too high."}, "notes": ["Only the neutral defect was calculated, though in a crystal with a gap a charged one may cost less.", "The values leave out spin–orbit coupling.", "The remaining notes are on the crystal's structure and ground state.", "Without a U, the gap in r²SCAN+rVV10 of a compound with moments on an open d shell can be several times too narrow.", "r²SCAN+rVV10 can choose the wrong magnetic order, or give one to a crystal that really has none."], "caution": "The crystal's structure or ground state is in some doubt; see the notes after the results.", "values": {"formation_energy_with_its_atom_put_in_its_element_eV": null, "element_as": null, "change_of_net_moment_muB": null}, "structure": {"cell": {"a": 4.975, "b": 5.417, "c": 8.782, "alpha": 76.56, "beta": 88.6, "gamma": 65.64}, "sites": [["Ag", "1a", 0, 0, 0], ["Ta", "2i", 0.2335, 0.5262, 0.7218], ["F", "2i", 0.1669, 0.2461, 0.2743], ["F", "2i", 0.1995, 0.2797, 0.9253], ["F", "2i", 0.1799, 0.2804, 0.6237], ["F", "2i", 0.2893, 0.7417, 0.8663], ["F", "2i", 0.2972, 0.7504, 0.545], ["F", "2i", 0.3525, 0.6907, 0.2242]], "relaxed_in": "r²SCAN+rVV10", "starting_structure": "a measured one from the Crystallography Open Database"}, "ground_state": {"method": "r²SCAN+rVV10", "program": "dft", "energy_above_hull_meV_per_atom": 0, "magnetic_order": "ferromagnetic", "kind_of_order_is_decided_in_this_method": false}, "notes_on_the_results": {"notes": ["Its energy isn't settled. It changes the moments of atoms over 5.1 Å away by up to 0.4 μB, so the supercell has left the crystal's magnetic state. In a supercell of 90 atoms that repeats every 11.3 Å, the calculation gave 4.45 eV for the vacancy, against fcc Ag (space group Fm-3m). The cell's net moment changed by −1.00 μB. A lone vacancy's energy in this crystal may be very different, so nothing here counts as a value. A learned potential (PET-OMat) gave DFT its first guess.", "The remaining notes are on the crystal's structure and ground state.", "Its volume ends 6% smaller than in the measured structure from which it began. The calculation leaves out thermal and zero-point expansion.", "The magnetic order is undecided, since the lowest states are too close to rank with confidence."]}, "run_times": {"this_property": ["The learned potential PET-OMat, relaxations of a supercell with a vacancy (89 atoms, 1 defect position): 2.9 min on 16 vCPUs (AMD EPYC).", "r²SCAN+rVV10 relaxation in a fixed cell, 3 runs (8 k-points, spin-polarised): from 99 s (90 atoms, 7 steps) to 2.4 min (89 atoms, 10 steps) on 16 vCPUs (AMD EPYC), summing to 6.1 min.", "r²SCAN+rVV10 single point, 7 runs (spin-polarised): from 6 s (15 atoms, 48 k-points) to 67 s (89 atoms, 18 k-points) on 16 vCPUs (AMD EPYC), summing to 4.5 min.", "Together these used 3.6 vCPU-hours.", "Its runs, timed or not, include those on the perfect crystal, but not any shared ones behind its element's energy."]}}